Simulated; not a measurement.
{"formula": "Sr2CoIrO6", "space_group": "P-1", "property": "Mössbauer parameters", "of": {"nucleus": "193Ir"}, "method": {"name": "r²SCAN", "program": "our DFT code", "known_error": "In our tests its isomer shifts missed 7 measured ones by 0.12 mm/s on average, of a range of 2.5, but none was in an alloy."}, "notes": ["The parameters are for atoms at rest. They are calculated with harder PAW data than usual. Velocities are for the γ ray of 73 keV. They are calculated without the U, on the structure and in the magnetic order that r²SCAN+U gave. The splitting has the sign of eQVzz, for the ground level's tabulated quadrupole moment Q of +751 mb (Stone, IAEA, INDC(NDS)-0833, 2021). A site's number counts its element's sites in the structure's order.", "The hyperfine field rests on the calculated magnetic order, leaves out its orbital and dipolar parts, which can be as large, and isn't given as a value. It has hardly been tested at this nucleus, and may be several times off.", "The isomer shift is against Ir metal, from the density at the nucleus by a straight line that is fitted to the measured shifts of 7 sites. So few sites make the known error itself unsure, and five of them are complex ions, which we calculated in salts of our own choice. We have compared this nucleus's splitting with measurement in only one oxide, where they agreed.", "Spin–orbit coupling is left out, which can move the gradients at and beside Ir. In our tests it moved some heavy elements' by next to nothing, and Bi's in Bi₂Se₃ by over half.", "The gradients are those of the magnetic state, whose order, uneven filling of the orbitals or slight distortion can give a site a gradient or an asymmetry that the structure's symmetry forbids.", "In our repeats, our DFT code's and VASP's largest splittings of this nucleus differed by over a quarter in 8 of 34 crystals.", "The gradient at Ir depends on how its open d shell is filled, which spin–orbit coupling, left out here, can change. In our tests on four salts of Fe with nearly degenerate d orbitals, the splittings were mostly 1.6 to 3 times too large.", "Where the asymmetry is near 1, the signs and Vzz's axis say little.", "The remaining notes are on the crystal's structure and ground state.", "With spin–orbit coupling a gap in r²SCAN+U is usually too narrow, so it needn't be nearer the real one than the gap without.", "The magnetic orders were compared without spin–orbit coupling, which is strong on Ir, and can change which is lowest.", "r²SCAN+U can choose the wrong magnetic order, or give one to a crystal that really has none.", "With a U, an order of the d orbitals can distort a crystal far more than it really does."], "caution": "The crystal's structure or ground state is in some doubt; see the notes after the results.", "structure": {"cell": {"a": 5.568, "b": 5.59, "c": 7.917, "alpha": 89.93, "beta": 89.9, "gamma": 89.52}, "sites": [["Sr", "2i", 0.0192, 0.5038, 0.7507], ["Sr", "2i", 0.4791, 0.003, 0.2489], ["Co", "1a", 0, 0, 0], ["Co", "1h", 0.5, 0.5, 0.5], ["Ir", "1b", 0, 0, 0.5], ["Ir", "1e", 0.5, 0.5, 0], ["O", "2i", 0.013, 0.9498, 0.2586], ["O", "2i", 0.213, 0.2684, 0.4776], ["O", "2i", 0.2341, 0.2823, 0.0214], ["O", "2i", 0.273, 0.788, 0.5311], ["O", "2i", 0.2808, 0.7651, 0.9687], ["O", "2i", 0.494, 0.5492, 0.2415]], "relaxed_in": "r²SCAN+U (U = 2.3 eV on Co)", "starting_structure": "a calculated one from the Alexandria database"}, "values": {"sites": {"Ir1": {"isomer_shift_mm_per_s": 0.57, "contact_hyperfine_field_T": null}, "Ir2": {"isomer_shift_mm_per_s": 0.58, "contact_hyperfine_field_T": null}}, "mean_isomer_shift_mm_per_s": 0.58}, "ground_state": {"method": "r²SCAN+U", "program": "our DFT code", "energy_above_hull_meV_per_atom": 0, "magnetic_order": "antiferromagnetic"}, "notes_on_the_results": {"notes": ["At Ir1 the calculation gives a contact hyperfine field of size 72.5 T.", "At Ir2 the calculation gives a contact hyperfine field of size 76.8 T.", "By Löwdin's projections, Ir1's d orbitals hold 6.62 electrons, and dxy + dx²−y² − (dxz + dyz)/2 − dz² is +0.03, with z along the axis of Vzz; Ir2's d orbitals hold 6.61 electrons, and dxy + dx²−y² − (dxz + dyz)/2 − dz² is +0.03, with z along the axis of Vzz. These counts move charge from anions to cations, so they compare only between sites with like neighbours, and to about 0.03 electron. A positive imbalance makes Vzz more positive, but uneven p orbitals, which aren't counted, often outweigh it.", "The remaining notes are on the crystal's structure and ground state.", "The crystal's relaxation began in space group P2_1/c with 20 atoms in the primitive cell, and didn't keep that symmetry.", "The electrons with a U may settle in several states, and this is the lowest that a search found in this cell.", "The ground state's band edges weren't searched for again with spin–orbit coupling, so its gap with that may be too wide.", "The crystal has moments on Ir, which has no U, and in our tests on such compounds the gap in r²SCAN+U was typically a third of HSE06's."]}, "run_times": {"this_property": ["Our DFT code, r²SCAN single point, 3 runs (40 atoms, spin-polarised): from 87 s (16 k-points) to 5.1 min (90 k-points) on 16 vCPUs (AMD EPYC), summing to 11 min.", "Our DFT code, r²SCAN single point with electric field gradients (40 atoms, 90 k-points, spin-polarised, 800 eV cutoff): 17 min on 16 vCPUs (AMD EPYC).", "Together these used 7.4 vCPU-hours."]}}